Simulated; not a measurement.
{"conductor": "Os (hcp)", "space_group": "P6_3/mmc (194)", "shape": "a free-standing (0001) film", "atoms_in_the_bare_cut's_repeat": "Os3", "cover_on_the_upper_face": "O", "nominal_thickness_nm_at_r²SCAN's_lattice": 0.65, "series": ["The (0001) films of Os (hcp), with O on the upper face", "Covers on the 0.65 nm (0001) film of Os (hcp)"], "about": "The ballistic conductance counts the channels that are open along the current, with the atoms at rest. It's the most that this perfect periodic structure could pass, with ideal contacts, and isn't a resistivity: a real line conducts far less once it's longer than a mean free path, and roughness can scatter its surface's states most.", "method": "Plane-wave PAW DFT in VASP, in r²SCAN, PBEsol, RPBE and PBEsol+SOC, at 450 eV, with the datasets O and Os, about 13 Å of vacuum and no dipole correction. The structure is r²SCAN's, and in PBEsol and RPBE it's scaled evenly to that method's own bulk volume, without being relaxed again. PBEsol+SOC adds spin–orbit coupling to PBEsol's converged potential, without further self-consistency. The self-consistent run, which gives the work function, has a Gaussian smearing of 0.06 eV, and k-points that span 60 Å or more. In its fixed potential we took the bands and their slopes at 1362 k-points in r²SCAN, on a mesh that is 3 times as fine near the Fermi level. Our own script then continued each level linearly across its cell of that mesh, found the chemical potential at 300 K, and averaged the number of open channels over the electrons' energies. The bulk's values are calculated likewise, along the same direction. The nominal thickness is that of a layer that holds the conductor's atoms at the bulk's mean volume for an atom. The adsorption energy is over the bare film and half of a molecule of O2, at 0 K and with no zero-point energy, so a negative one binds. 1 fΩ m² is 10⁻¹⁵ Ω m², and one quantum is 77.5 µS.", "structure_found_by": "It's a flat cut through the crystal. It keeps r²SCAN's bulk lattice along its plane, in the shortest repeat. PBEsol relaxed all its atoms, both as cut and from a shaken start with no symmetry. The shaken one ended no lower, to within 4 meV, so r²SCAN then relaxed the other. Longer repeats and other packings weren't searched, so it needn't be the lowest form, and a real film might reconstruct or break up. One O atom in each 2 of those repeats was then set on the upper face at 6 places in turn, and the whole film was shaken and relaxed in PBEsol. Those ended up to 0.32 eV apart, and r²SCAN relaxed the lowest, in any symmetry that it nearly had and that cost it no energy. Other coverages, other orders and starts beneath the face weren't tried. The cover has one atom in every 2 repeats of the bare film, or 7.7 per nm². It's perfectly ordered, so it changes the bands but scatters nothing. Its atoms lie 2.7 Å apart, in rows that are 4.7 Å apart and run at 60° to [11-20] and 30° to [1-100]. r²SCAN's relaxation has 0.1 eV of smearing, and k-points that span 40 Å or more. With those it also tried a start with parallel moments and one with mixed signs. No moment of 0.1 μB stayed that lowers the cell by 3 meV, so the final runs start with no spin.", "tests": "Our sums gave free electrons' exact conductance within 1% in one, two and three dimensions, but they can miscount at a node or a small gap, usually upwards, unless the mesh there is very fine. Several metals' bulk conductances are within about 1% of those that a second code, our DFT code, gave by another method, and CoSi's and CuAl2's within 3%. A finer mesh moved most tested bulks' by at most about 1%. In seven films, of Cu, Ru, Mo, NiAl, MoP, CoSi and NbAs, a cutoff of 600 eV, 5 Å more vacuum, denser k-points or a finer mesh for the bands moved r²SCAN's conductance by at most 1.1%, its excess energy by 0.4% and its work function by 0.03 eV (0.7%). ", "lab_check": "The conductance hasn't been checked against measurements. The work functions missed our check, on 24 clean faces of ten elements, in films of 1.5 nm or more, against Derry, Kern and Worth's recommended values (as arXiv:1902.07811 quotes them). On average r²SCAN's were 0.28 eV (5.9%) off, PBEsol's 0.20 eV (4.2%) and RPBE's 0.41 eV (8.7%), mostly too low, where our mark was 5%. Their changes between faces were 38 to 43% off, against a mark of 35%, though about 89% had the right sign.", "results": {"r²SCAN": {"ballistic_conductance_along": {"[11-20]": {"in_quanta_of_2e2_over_h_per_nm_of_width": 7.53, "per_area_of_the_cross_section_per_fOhm_m2": 0.901, "the_bulk's_per_fOhm_m2": 1.17, "over_the_bulk's": 0.767, "over_the_bare_film's": 0.609, "quanta_with_the_chemical_potential_shifted_by_eV": {"-0.2": 7.42, "-0.1": 7.48, "+0.1": 7.85, "+0.2": 7.03}, "conductivity_over_the_bulk's_if_all_states_had_one_lifetime": 0.446}, "[1-100]": {"in_quanta_of_2e2_over_h_per_nm_of_width": 8.84, "per_area_of_the_cross_section_per_fOhm_m2": 1.06, "the_bulk's_per_fOhm_m2": 1.12, "over_the_bulk's": 0.941, "over_the_bare_film's": 0.729, "quanta_with_the_chemical_potential_shifted_by_eV": {"-0.2": 9.37, "-0.1": 9.08, "+0.1": 9.05, "+0.2": 8.64}, "conductivity_over_the_bulk's_if_all_states_had_one_lifetime": 0.653}}, "density_of_states_at_the_chemical_potential_per_eV_and_atom_of_the_conductor": 0.753, "the_bulk's_density_of_states": 0.577, "mean_of_the_two_faces'_work_functions_eV": 5.42, "adsorption_energy_eV_per_atom": -2.46}, "PBEsol": {"lengths_scaled_by": 0.9967, "ballistic_conductance_along": {"[11-20]": {"in_quanta_of_2e2_over_h_per_nm_of_width": 7.96, "per_area_of_the_cross_section_per_fOhm_m2": 0.955, "the_bulk's_per_fOhm_m2": 1.19, "over_the_bulk's": 0.804, "over_the_bare_film's": 0.634, "quanta_with_the_chemical_potential_shifted_by_eV": {"-0.2": 7.69, "-0.1": 7.71, "+0.1": 8.0, "+0.2": 7.15}, "conductivity_over_the_bulk's_if_all_states_had_one_lifetime": 0.46}, "[1-100]": {"in_quanta_of_2e2_over_h_per_nm_of_width": 9.26, "per_area_of_the_cross_section_per_fOhm_m2": 1.11, "the_bulk's_per_fOhm_m2": 1.14, "over_the_bulk's": 0.978, "over_the_bare_film's": 0.753, "quanta_with_the_chemical_potential_shifted_by_eV": {"-0.2": 9.63, "-0.1": 9.33, "+0.1": 9.27, "+0.2": 8.69}, "conductivity_over_the_bulk's_if_all_states_had_one_lifetime": 0.667}}, "density_of_states_at_the_chemical_potential_per_eV_and_atom_of_the_conductor": 0.835, "the_bulk's_density_of_states": 0.59, "mean_of_the_two_faces'_work_functions_eV": 5.44, "adsorption_energy_eV_per_atom": -2.56}, "RPBE": {"lengths_scaled_by": 1.0085, "ballistic_conductance_along": {"[11-20]": {"in_quanta_of_2e2_over_h_per_nm_of_width": 7.72, "per_area_of_the_cross_section_per_fOhm_m2": 0.916, "the_bulk's_per_fOhm_m2": 1.17, "over_the_bulk's": 0.783, "over_the_bare_film's": 0.623, "quanta_with_the_chemical_potential_shifted_by_eV": {"-0.2": 7.62, "-0.1": 7.66, "+0.1": 7.83, "+0.2": 7.17}, "conductivity_over_the_bulk's_if_all_states_had_one_lifetime": 0.451}, "[1-100]": {"in_quanta_of_2e2_over_h_per_nm_of_width": 9.02, "per_area_of_the_cross_section_per_fOhm_m2": 1.07, "the_bulk's_per_fOhm_m2": 1.12, "over_the_bulk's": 0.957, "over_the_bare_film's": 0.742, "quanta_with_the_chemical_potential_shifted_by_eV": {"-0.2": 9.53, "-0.1": 9.25, "+0.1": 9.04, "+0.2": 8.65}, "conductivity_over_the_bulk's_if_all_states_had_one_lifetime": 0.654}}, "density_of_states_at_the_chemical_potential_per_eV_and_atom_of_the_conductor": 0.84, "the_bulk's_density_of_states": 0.629, "mean_of_the_two_faces'_work_functions_eV": 5.22, "adsorption_energy_eV_per_atom": -2.05}, "PBEsol+SOC": {"lengths_scaled_by": 0.9967, "ballistic_conductance_along": {"[11-20]": {"in_quanta_of_2e2_over_h_per_nm_of_width": 7.41, "per_area_of_the_cross_section_per_fOhm_m2": 0.889, "the_bulk's_per_fOhm_m2": 1.13, "over_the_bulk's": 0.788, "over_the_bare_film's": 0.611, "quanta_with_the_chemical_potential_shifted_by_eV": {"-0.2": 7.4, "-0.1": 7.13, "+0.1": 7.81, "+0.2": 7.21}, "conductivity_over_the_bulk's_if_all_states_had_one_lifetime": 0.45}, "[1-100]": {"in_quanta_of_2e2_over_h_per_nm_of_width": 8.85, "per_area_of_the_cross_section_per_fOhm_m2": 1.06, "the_bulk's_per_fOhm_m2": 1.09, "over_the_bulk's": 0.972, "over_the_bare_film's": 0.73, "quanta_with_the_chemical_potential_shifted_by_eV": {"-0.2": 9.3, "-0.1": 8.88, "+0.1": 9.07, "+0.2": 8.73}, "conductivity_over_the_bulk's_if_all_states_had_one_lifetime": 0.67}}, "density_of_states_at_the_chemical_potential_per_eV_and_atom_of_the_conductor": 0.82, "the_bulk's_density_of_states": 0.603}}, "agreement_on_the_conductance_per_area": {"[11-20]": {"range_across_methods_as_percent_of_their_mean": 7, "it_is": "below the bulk's in every method"}, "[1-100]": {"range_across_methods_as_percent_of_their_mean": 5, "it_is": "within 3% of the bulk's in at least one method"}}, "inside_the_film": {"about": "In r²SCAN. The shares of the conductance along [11-20] weigh each state by its projections on the atoms' spheres, which favour d orbitals.", "layers": 3, "spacings_of_the_top_layers_in_the_bulk_and_here_A": [[2.16, 2.128], [2.16, 2.09]], "the_cover": {"atoms_per_nm2": 7.7, "height_over_the_conductor's_highest_atom_A": 1.21, "bonds_within_1.25_times_its_shortest_A": {"Os": [2.03, 2.05, 2.05]}, "percent_of_the_conductance": 2.5}, "percent_of_the_conductance_by_layer_from_the_top": [["Os2", 30.0], ["Os2", 27.6], ["Os2", 40.0]]}, "structure_in_r²SCAN": {"repeat_A": [[4.1108, 2.3734, 0.0], [-1.3703, 2.3734, 0.0]], "currents'_directions": {"[11-20]": [1.0, 0.0, 0.0], "[1-100]": [0.0, -1.0, 0.0]}, "atoms_A": [["Os", 1.407, 0.816, 7.492], ["Os", 2.754, 1.594, 9.599], ["Os", 1.323, 0.768, 11.707], ["Os", 2.734, 3.165, 7.539], ["Os", 4.113, 3.961, 9.612], ["Os", 2.815, 3.212, 11.76], ["O", 2.701, 1.564, 12.973]]}, "run_times": ["r²SCAN relaxation of a bulk crystal, in VASP, 2 runs (2 atoms): 18 to 80 s each on 16 vCPUs (AMD EPYC, Intel Xeon).", "r²SCAN bands of a bulk crystal, in VASP (2 atoms): 145 s on 16 vCPUs (AMD EPYC).", "PBEsol relaxation of a bulk crystal, in VASP, 2 runs (2 atoms): 9 to 31 s each on 16 vCPUs (AMD EPYC, Intel Xeon).", "PBEsol bands of a bulk crystal, in VASP (2 atoms): 44 s on 16 vCPUs (Intel Xeon).", "RPBE relaxation of a bulk crystal, in VASP, 2 runs (2 atoms): 13 to 30 s each on 16 vCPUs (AMD EPYC, Intel Xeon).", "RPBE bands of a bulk crystal, in VASP (2 atoms): 77 s on 16 vCPUs (AMD EPYC).", "PBEsol bands with spin–orbit coupling of a bulk crystal, in VASP (2 atoms): 180 s on 16 vCPUs (Intel Xeon).", "PBEsol relaxation of a film, in VASP, 9 runs (3 to 7 atoms): 19 to 526 s each on 16 vCPUs (AMD EPYC, Intel Xeon).", "r²SCAN relaxation of a film, in VASP, 2 runs (3 to 7 atoms): 48 to 197 s each on 16 vCPUs (AMD EPYC, Intel Xeon).", "r²SCAN single point of a film, in VASP, 5 runs (3 to 7 atoms): 74 to 505 s each on 16 vCPUs (AMD EPYC, Intel Xeon).", "r²SCAN bands of a film, in VASP, 2 runs (3 to 7 atoms): 449 to 2,162 s each on 16 vCPUs (AMD EPYC, Intel Xeon).", "r²SCAN single point of a bulk crystal, in VASP (2 atoms): 44 s on 16 vCPUs (Intel Xeon).", "PBEsol bands of a film, in VASP, 2 runs (3 to 7 atoms): 285 to 1,308 s each on 16 vCPUs (AMD EPYC).", "PBEsol single point of a bulk crystal, in VASP (2 atoms): 14 s on 16 vCPUs (Intel Xeon).", "RPBE bands of a film, in VASP, 2 runs (3 to 7 atoms): 217 to 1,186 s each on 16 vCPUs (AMD EPYC, Intel Xeon).", "RPBE single point of a bulk crystal, in VASP (2 atoms): 15 s on 16 vCPUs (AMD EPYC).", "PBEsol bands with spin–orbit coupling of a film, in VASP, 2 runs (3 to 7 atoms): 1,417 to 5,429 s each on 16 vCPUs (AMD EPYC).", "PBEsol relaxation of a film, in VASP, which ended unfinished (7 atoms): 2,333 s on 16 vCPUs (Intel Xeon).", "r²SCAN relaxation of a molecule, in VASP, 2 runs (2 atoms): 24 to 63 s each on 16 vCPUs (AMD EPYC).", "r²SCAN single point of a molecule, in VASP (2 atoms): 34 s on 16 vCPUs (AMD EPYC).", "PBEsol single point of a film, in VASP (3 atoms): 41 s on 16 vCPUs (Intel Xeon).", "PBEsol relaxation of a molecule, in VASP, 2 runs (2 atoms): 14 to 30 s each on 16 vCPUs (AMD EPYC).", "PBEsol single point of a molecule, in VASP (2 atoms): 14 s on 16 vCPUs (AMD EPYC).", "RPBE single point of a film, in VASP (3 atoms): 32 s on 16 vCPUs (Intel Xeon).", "RPBE relaxation of a molecule, in VASP, 2 runs (2 atoms): 17 to 28 s each on 16 vCPUs (AMD EPYC).", "RPBE single point of a molecule, in VASP (2 atoms): 13 s on 16 vCPUs (AMD EPYC)."]}